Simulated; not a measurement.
{"formula": "NaIn2UI6", "space_group": "R3", "property": "Bader charges", "method": {"name": "r²SCAN+U (U = 1 eV on uranium), with Bader's analysis of the density", "program": "our DFT code", "known_error": "In our tests on over 100 crystals, our DFT code's and VASP's mean charges of an element differed by 0.01 e in the median, and by about 0.3 e at most, in perchlorates, where our DFT code's match a calculation with all the electrons."}, "notes": ["A Bader charge is not an oxidation state: in a salt it's usually smaller, and in an alloy it also counts how the atoms share the space.", "Our own script averages the atoms' charges, and gives any maximum of the density on a bond between two like atoms of a non-metal or metalloid to those atoms.", "The values leave out spin–orbit coupling.", "The remaining notes are on the crystal's structure and ground state.", "The ground state's moments on uranium are the spins alone, without the orbital moments that spin–orbit coupling brings. The real moments on uranium, and their order, may be quite different, or they may vanish.", "In our tests on UO₂, CeO₂ and CeF₃, the gap in r²SCAN+U was about 1 to 3 eV too narrow (against the measured gaps in Chen and Kaltsoyannis, J. Phys. Chem. C 126, 11426, 2022; Lukens et al., Chemical Science, 2023; and Itoh et al., Journal of Luminescence, 2009).", "With spin–orbit coupling a gap in r²SCAN+U is usually too narrow, so it needn't be nearer the real one than the gap without.", "r²SCAN+U can choose the wrong magnetic order, or give one to a crystal that really has none."], "caution": "The crystal's structure or ground state is in some doubt; see the notes after the results.", "structure": {"cell": {"a": 8.522, "c": 21.516}, "sites": [["Na", "3a", 0, 0, 0], ["In", "3a", 0, 0, 0.2027], ["In", "3a", 0, 0, 0.7084], ["U", "3a", 0, 0, 0.5051], ["I", "9b", 0.0065, 0.6063, 0.761], ["I", "9b", 0.0223, 0.3979, 0.2625]], "relaxed_in": "r²SCAN+U (U = 1 eV on uranium)", "starting_structure": "a calculated one from the Alexandria database"}, "values": {"mean_charges_e": {"Na": 0.88, "In": 0.67, "U": 1.88, "I": -0.68}, "mean_basin_volumes_Å3": {"Na": 10.7, "In": 34.9, "U": 24.5, "I": 55.1}}, "ground_state": {"method": "r²SCAN+U", "program": "our DFT code", "energy_above_hull_meV_per_atom": 28, "magnetic_order": "ferromagnetic", "kind_of_order_is_decided_in_this_method": false}, "notes_on_the_results": {"notes": ["The basins leave out 4% of the cell, where the density is under 0.001 electrons per bohr³.", "The remaining notes are on the crystal's structure and ground state.", "The magnetic order is undecided, since the lowest states are too close to rank with confidence. The spins lie 8.5 Å or more apart and hardly couple, so they would be paramagnetic at all but the lowest temperatures.", "The gap depends on the order: in r²SCAN+U and on the same k-points, another state, with opposed spins and no net moment, has a gap that is 0.10 eV wider."]}, "run_times": {"this_property": ["Our DFT code, r²SCAN+U single point with Bader charges (10 atoms, 98 k-points, spin-polarised): 68 s on 16 vCPUs (Intel Xeon)."]}}